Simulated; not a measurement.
{"series": "Ions by the loss of X from B(NHtBu)X2, in the gas", "what_changes": "the ligand X", "about": "These values are gathered from the members' own records, and the series may have further members that aren't given here. A pair of members is compared in the methods that have both. The methods disagree on it if two put it in opposite orders, each by more than any stated margin, and it's otherwise too close to tell if one is within that margin. Signs are counted likewise. A percentage is null where the mean size is within the margin. Agreement between methods doesn't show that they're right.", "quantities": [{"quantity": "the threshold at 0 K of dissociative attachment, with the electron on what is lost, in eV", "methods_and_checks": ["A threshold is the least energy that an electron has to bring for the parts at rest, with no barrier or resonance calculated, and a negative one means that the step gives out energy. Single points in PySCF, in a triple-zeta basis with diffuse functions (quadruple zeta for CCSD(T)), on ωB97X-D3(BJ) structures, with a shared spin–orbit shift and, unless the value is vertical, zero-point energy. A member may never have been made. Each ion has the lowest form that any start reached. Other isomers weren't searched for, and may lie lower. Thresholds of attachment aren't checked against measurements."], "members": [{"member": "e⁻ + BH2(NHtBu) → BH(NHtBu) + H⁻ (X = H)", "ωB97M-V": 3.77, "PBE0-D3(BJ)": 3.71, "r²SCAN-D4": 3.57, "B2GP-PLYP-D3(BJ)": 3.9, "CCSD(T)": 3.76}, {"member": "e⁻ + BMe2(NHtBu) → BMe(NHtBu) + CH3⁻ (X = Me)", "ωB97M-V": 4.33, "PBE0-D3(BJ)": 4.22, "r²SCAN-D4": 4.04, "B2GP-PLYP-D3(BJ)": 4.25, "CCSD(T)": 4.23}, {"member": "e⁻ + BCl2(NHtBu) → BCl(NHtBu) + Cl⁻ (X = Cl)", "ωB97M-V": 1.63, "PBE0-D3(BJ)": 1.5, "r²SCAN-D4": 1.37, "B2GP-PLYP-D3(BJ)": 1.53, "CCSD(T)": 1.56}], "agreement": {"margin": 0.05, "all methods": {"on_each_member's_sign": {"agree": 3, "disagree": 0}, "on_each_pair's_order": {"agree": 3, "disagree": 0}}, "PBE0-D3(BJ) against ωB97M-V": {"on_each_member's_sign": {"agree": 3, "disagree": 0}, "on_each_pair's_order": {"agree": 3, "disagree": 0}, "mean_difference": -0.1, "mean_absolute_difference_as_percent_of_the_mean_size": 3.1, "mean_absolute_difference_in_changes_between_members_as_percent_of_their_mean_size": 2.6}, "r²SCAN-D4 against ωB97M-V": {"on_each_member's_sign": {"agree": 3, "disagree": 0}, "on_each_pair's_order": {"agree": 3, "disagree": 0}, "mean_difference": -0.25, "mean_absolute_difference_as_percent_of_the_mean_size": 7.7, "mean_absolute_difference_in_changes_between_members_as_percent_of_their_mean_size": 3.3}, "B2GP-PLYP-D3(BJ) against ωB97M-V": {"on_each_member's_sign": {"agree": 3, "disagree": 0}, "on_each_pair's_order": {"agree": 3, "disagree": 0}, "mean_difference": -0.0167, "mean_absolute_difference_as_percent_of_the_mean_size": 3.2, "mean_absolute_difference_in_changes_between_members_as_percent_of_their_mean_size": 8.5}, "CCSD(T) against ωB97M-V": {"on_each_member's_sign": {"agree": 3, "disagree": 0}, "on_each_pair's_order": {"agree": 3, "disagree": 0}, "mean_difference": -0.06, "mean_absolute_difference_as_percent_of_the_mean_size": 1.8, "mean_absolute_difference_in_changes_between_members_as_percent_of_their_mean_size": 3.3}}}, {"quantity": "the threshold at 0 K of dissociative ionisation, in eV", "methods_and_checks": ["A threshold is the least energy that an electron has to bring for the parts at rest, with no barrier or resonance calculated, and a negative one means that the step gives out energy. Single points in PySCF, in a triple-zeta basis with diffuse functions (quadruple zeta for CCSD(T)), on ωB97X-D3(BJ) structures, with a shared spin–orbit shift and, unless the value is vertical, zero-point energy. A member may never have been made. Each ion has the lowest form that any start reached. Other isomers weren't searched for, and may lie lower. The check that follows covers only the members that are marked as within it. On 16 measured thresholds of dissociative ionisation (of halomethanes, three hydrides and three carbonyls), ωB97M-V is off by a mean of 0.25 eV (2.1%), which passes the limit of 3% that was set beforehand, as do its trends."], "members": [{"member": "e⁻ + BH2(NHtBu) → BH(NHtBu)⁺ + H + 2 e⁻ (X = H)", "ωB97M-V": 10.61, "PBE0-D3(BJ)": 10.6, "r²SCAN-D4": 10.61, "B2GP-PLYP-D3(BJ)": 10.58, "CCSD(T)": 10.72}, {"member": "e⁻ + BMe2(NHtBu) → BMe(NHtBu)⁺ + CH3 + 2 e⁻ (X = Me)", "ωB97M-V": 9.78, "PBE0-D3(BJ)": 9.77, "r²SCAN-D4": 9.58, "B2GP-PLYP-D3(BJ)": 9.71, "CCSD(T)": 9.89}, {"member": "e⁻ + BCl2(NHtBu) → BCl(NHtBu)⁺ + Cl + 2 e⁻ (X = Cl)", "ωB97M-V": 11.32, "PBE0-D3(BJ)": 11.34, "r²SCAN-D4": 11.31, "B2GP-PLYP-D3(BJ)": 11.25, "CCSD(T)": 11.38}], "agreement": {"margin": 0.05, "all methods": {"on_each_member's_sign": {"agree": 3, "disagree": 0}, "on_each_pair's_order": {"agree": 3, "disagree": 0}}, "PBE0-D3(BJ) against ωB97M-V": {"on_each_member's_sign": {"agree": 3, "disagree": 0}, "on_each_pair's_order": {"agree": 3, "disagree": 0}, "mean_difference": 0.0, "mean_absolute_difference_as_percent_of_the_mean_size": 0.1, "mean_absolute_difference_in_changes_between_members_as_percent_of_their_mean_size": 1.9}, "r²SCAN-D4 against ωB97M-V": {"on_each_member's_sign": {"agree": 3, "disagree": 0}, "on_each_pair's_order": {"agree": 3, "disagree": 0}, "mean_difference": -0.07, "mean_absolute_difference_as_percent_of_the_mean_size": 0.7, "mean_absolute_difference_in_changes_between_members_as_percent_of_their_mean_size": 13.0}, "B2GP-PLYP-D3(BJ) against ωB97M-V": {"on_each_member's_sign": {"agree": 3, "disagree": 0}, "on_each_pair's_order": {"agree": 3, "disagree": 0}, "mean_difference": -0.0567, "mean_absolute_difference_as_percent_of_the_mean_size": 0.5, "mean_absolute_difference_in_changes_between_members_as_percent_of_their_mean_size": 2.6}, "CCSD(T) against ωB97M-V": {"on_each_member's_sign": {"agree": 3, "disagree": 0}, "on_each_pair's_order": {"agree": 3, "disagree": 0}, "mean_difference": 0.0933, "mean_absolute_difference_as_percent_of_the_mean_size": 0.9, "mean_absolute_difference_in_changes_between_members_as_percent_of_their_mean_size": 3.2}}}, {"quantity": "the threshold at 0 K of dissociative attachment, with the electron on what remains, in eV", "methods_and_checks": ["A threshold is the least energy that an electron has to bring for the parts at rest, with no barrier or resonance calculated, and a negative one means that the step gives out energy. Single points in PySCF, in a triple-zeta basis with diffuse functions (quadruple zeta for CCSD(T)), on ωB97X-D3(BJ) structures, with a shared spin–orbit shift and, unless the value is vertical, zero-point energy. A member may never have been made. Each ion has the lowest form that any start reached. Other isomers weren't searched for, and may lie lower. Thresholds of attachment aren't checked against measurements."], "members": [{"member": "e⁻ + BH2(NHtBu) → BH(NHtBu)⁻ + H (X = H)", "ωB97M-V": 4.55, "PBE0-D3(BJ)": 4.48, "r²SCAN-D4": 4.46, "B2GP-PLYP-D3(BJ)": 4.6, "CCSD(T)": 4.5}, {"member": "e⁻ + BMe2(NHtBu) → BMe(NHtBu)⁻ + CH3 (X = Me)", "ωB97M-V": 4.3, "PBE0-D3(BJ)": 4.23, "r²SCAN-D4": 4.01, "B2GP-PLYP-D3(BJ)": 4.23, "CCSD(T)": 4.13}, {"member": "e⁻ + BCl2(NHtBu) → BCl(NHtBu)⁻ + Cl (X = Cl)", "ωB97M-V": 4.45, "PBE0-D3(BJ)": 4.54, "r²SCAN-D4": 4.5, "B2GP-PLYP-D3(BJ)": 4.49, "CCSD(T)": 4.36}], "agreement": {"margin": 0.05, "all methods": {"on_each_member's_sign": {"agree": 3, "disagree": 0}, "on_each_pair's_order": {"agree": 2, "disagree": 1}}, "PBE0-D3(BJ) against ωB97M-V": {"on_each_member's_sign": {"agree": 3, "disagree": 0}, "on_each_pair's_order": {"agree": 2, "disagree": 1}, "mean_difference": -0.0167, "mean_absolute_difference_as_percent_of_the_mean_size": 1.7, "mean_absolute_difference_in_changes_between_members_as_percent_of_their_mean_size": 64.0}, "r²SCAN-D4 against ωB97M-V": {"on_each_member's_sign": {"agree": 3, "disagree": 0}, "on_each_pair's_order": {"agree": 2, "disagree": 0, "too_close_to_tell": 1}, "mean_difference": -0.11, "mean_absolute_difference_as_percent_of_the_mean_size": 3.2, "mean_absolute_difference_in_changes_between_members_as_percent_of_their_mean_size": 136.0}, "B2GP-PLYP-D3(BJ) against ωB97M-V": {"on_each_member's_sign": {"agree": 3, "disagree": 0}, "on_each_pair's_order": {"agree": 3, "disagree": 0}, "mean_difference": 0.00667, "mean_absolute_difference_as_percent_of_the_mean_size": 1.2, "mean_absolute_difference_in_changes_between_members_as_percent_of_their_mean_size": 48.0}, "CCSD(T) against ωB97M-V": {"on_each_member's_sign": {"agree": 3, "disagree": 0}, "on_each_pair's_order": {"agree": 3, "disagree": 0}, "mean_difference": -0.103, "mean_absolute_difference_as_percent_of_the_mean_size": 2.3, "mean_absolute_difference_in_changes_between_members_as_percent_of_their_mean_size": 48.0}}}]}